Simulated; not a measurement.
{"formula": "Li2B6O9F2", "space_group": "Cc", "property": "spin–orbit splittings at the band edges", "method": {"name": "r²SCAN with spin–orbit coupling", "program": "dft", "known_error": "In our tests on 11 semiconductors with no atom heavier than tellurium, r²SCAN's split-off energies were typically 5% under the measured ones (in Carrier and Wei, arXiv:cond-mat/0403409), while its gaps are usually too narrow, and its spin splittings have had only one test against measurement (Sakano et al., arXiv:1205.3005)."}, "notes": ["The bands, and so the gap, were made self-consistent with spin–orbit coupling, with no atom moved.", "Coordinates of k are in the reciprocal axes of the conventional cell.", "The remaining notes are on the crystal's structure and ground state.", "The gap in r²SCAN is typically 20 to 30% too narrow, by our tests."], "values": {"r²SCAN_gap_without_the_coupling_eV": 6.93, "r²SCAN_gap_with_the_coupling_eV": 6.93, "valence_top_at": "near k = (0.44, 0.11, 0.44)", "conduction_bottom_at": "Γ", "valence_spin_splitting_meV": 0, "conduction_spin_splitting_meV": 0, "conduction_spin_splitting_coefficient_α_eV_Å": "under 0.05"}, "structure": {"cell": {"a": 4.817, "b": 16.19, "c": 10.027, "beta": 91.91}, "sites": [["Li", "4a", 0, 0.036, 0], ["Li", "4a", 0.0807, 0.2545, 0.17], ["B", "4a", -0.007, 0.0951, 0.707], ["B", "4a", 0.039, 0.3683, 0.6027], ["B", "4a", 0.2295, 0.2573, 0.4608], ["B", "4a", 0.245, 0.4663, 0.765], ["B", "4a", 0.3429, 0.1634, 0.8754], ["B", "4a", 0.4835, 0.148, 0.3419], ["O", "4a", 0.0235, 0.269, 0.3651], ["O", "4a", 0.1549, 0.4178, 0.868], ["O", "4a", 0.1813, 0.153, 0.7664], ["O", "4a", 0.192, 0.4442, 0.6355], ["O", "4a", 0.2514, 0.3057, 0.5701], ["O", "4a", 0.342, 0.1174, 0.9892], ["O", "4a", 0.3822, 0.1636, 0.2157], ["O", "4a", 0.3951, 0.4656, 0.3027], ["O", "4a", 0.4248, 0.1974, 0.4483], ["F", "4a", 0.1241, 0.054, 0.6004], ["F", "4a", 0.2654, 0.3597, 0.1516]], "relaxed_in": "r²SCAN", "starting_structure": "a calculated one from the Materials Project"}, "ground_state": {"method": "r²SCAN", "program": "dft", "energy_above_hull_meV_per_atom": 0, "magnetic_order": "none"}, "notes_on_the_results": {"notes": ["Without the coupling, neither edge is a threefold level that lies clear of the other bands, so no split-off energy is given.", "Spins at the valence edge: the band's two branches lie within 1 meV of each other. The edge lies 0.172 Å⁻¹ from the zone-boundary point k = (0.5, 0.5, −0.5), where time reversal makes them meet, and 3.4 meV higher than the band there. That is more than the splitting, so the edge has been moved by something else, and no linear coefficient describes it.", "Spins at the conduction edge: the band's two branches lie within 1 meV of each other. Near Γ they have no splitting that is linear in k, or one with a coefficient under 0.05 eV Å."]}, "run_times": {"this_property": ["r²SCAN+SOC single point with band energies (38 atoms, 30 k-points, with a search for the band edges over many further k-points): 92 s on 16 vCPUs (AMD EPYC)."]}}